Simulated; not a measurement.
{"formula": "Cs2Li4SbAs", "space_group": "Pmm2", "property": "refractive index and optical absorption", "method": {"name": "r²SCAN+rVV10 by independent particles, moved to HSE06's gap, without excitons, local fields, phonons or spin–orbit coupling", "program": "dft", "known_error": "In our tests on 54 crystals with direct gaps over 1.2 eV, it missed the refractive index measured below the gap by 3% on average, while Abbe numbers were about a quarter too high, and absorption near the edge was often only half the measured."}, "notes": ["If p, d or f levels of Sb form a band edge, spin–orbit coupling mixes them, which can brighten a weak or forbidden transition, though not one that parity forbids, and can shrink the spread between polarisations.", "The onsets share the error of HSE06's gap. In our tests on 150 semiconductors to which it gave 1 to 4 eV, HSE06 missed the measured gap by 0.3 eV on average, and was up to about 1 eV too narrow in ionic ones.", "The remaining notes are on the crystal's structure and ground state.", "Without spin–orbit coupling, a narrow gap in r²SCAN+rVV10 of a compound of Sb, Te, Hg or Tl can be too wide as well as too narrow."], "caution": "Some of these results are doubtful; see the notes after them.", "values": {"refractive_index_at_long_wavelengths": 2.44, "electronic_permittivity": 5.96, "refractive_index_at_589_nm": 2.97, "refractive_index_at_589_nm_by_polarisation": {"along a": 2.75, "along b": 3.1, "along c": 3.05}, "birefringence_at_long_wavelengths": 0.074, "birefringence_at_589_nm": 0.345, "abbe_number": null, "onset_of_direct_absorption_at_1_per_μm_eV": 2.0, "onset_above_band_gap_eV": 0.69, "onset_of_direct_absorption_at_10_per_μm_eV": 2.4, "direct_absorption_at_589_nm_per_μm": 2.5, "efficiency_of_an_ideal_solar_cell_0.5_μm_thick_by_direct_absorption_percent": 16.9}, "structure": {"cell": {"a": 4.631, "b": 7.238, "c": 6.887}, "sites": [["Cs", "1a", 0, 0, 0], ["Cs", "1d", 0.5, 0.5, 0.1928], ["Li", "2g", 0, 0.1766, 0.5054], ["Li", "2h", 0.5, 0.3015, 0.6626], ["Sb", "1b", 0, 0.5, 0.7265], ["As", "1c", 0.5, 0, 0.4583]], "relaxed_in": "r²SCAN+rVV10", "starting_structure": "a calculated one from the Open Quantum Materials Database"}, "ground_state": {"method": "r²SCAN+rVV10", "program": "dft", "energy_above_hull_meV_per_atom": 24, "magnetic_order": "none"}, "notes_on_the_results": {"notes": ["Every transition is moved up by 0.24 eV, which makes the least direct gap 1.31 eV, as in HSE06. That is also its band gap.", "The transition across r²SCAN+rVV10's least direct gap, at Γ, is weak: its Kane energy 2|p|²/m is 0.31 eV, as a mean over polarisations (0.93 along a, 0.00 along b and 0.00 along c). The first transition at that point whose mean Kane energy is 1 eV or more lies 0.67 eV higher.", "Direct absorption that is under 1 per μm, but can still matter in a thick piece, begins at the least direct gap of 1.31 eV.", "Some polarisation reaches 1 per μm at 1.97 eV, and at 2.23 eV all of them do, a spread of 0.25 eV. By axis, it is first reached at 2.23 eV along a, 1.97 eV along b and 2.08 eV along c.", "Up to 8 eV, the mean ε₂, smoothed by 0.1 eV, has a peak of 8.9 at 4.2 eV.", "Light of 589 nm lies above the direct gap, so the index there is the real part of a complex one, which we haven't tested and which can change fast with the wavelength. The mean index rises by 0.2888 from 656 to 486 nm, for an Abbe number of 6.8, which doesn't count, since the crystal absorbs at or near those wavelengths.", "Sunlight (AM1.5G) offers 35.7 mA/cm² above the band gap of 1.31 eV, of which a film 500 nm thick on a mirror, with no reflection at its front, absorbs 18.5. With only the radiative loss of a perfect absorber with that gap, a film's efficiency would be 16.9%."]}, "run_times": {"this_property": ["HSE06 single point (8 atoms, 64 k-points): 18 s on 16 vCPUs (Intel Xeon).", "r²SCAN+rVV10 single point with independent-particle optics (8 atoms, 72 k-points, 36-point k-mesh for the optics, 72 bands, k·p interpolation between the k-points): 44 s on 4 vCPUs (Intel Xeon).", "r²SCAN+rVV10 single point with independent-particle optics (8 atoms, 72 k-points, 1 k-point for the optics, 14 empty bands): 14 s on 4 vCPUs (AMD EPYC).", "Together these used 8.7 vCPU-minutes."]}}